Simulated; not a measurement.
{"formula": "Na5Al3F14", "space_group": "P4/mnc", "property": "relaxed structure and ground state", "method": {"name": "vdW-DF-cx", "program": "VASP 6.6.1", "in_general": "The crystal is relaxed with density functional theory in VASP, a plane-wave PAW code, using vdW-DF-cx, a nonlocal van der Waals functional, with spin. DFT starts from a learned potential's guess (PET-MAD or PET-OMat) where that lies near the starting structure, and from the starting structure too where the guess goes far. A few collinear magnetic orders are tried wherever a moment survives, and the relaxation keeps the starting symmetry unless such an order lowers it. All this is at 0 K, for perfectly ordered crystals, without zero-point energy, spin–orbit coupling or a Hubbard U. VASP gives the energies, forces and stresses, and our own optimiser moves the atoms and the cell, with the stress corrected for the finite cutoff."}, "structure": {"cell": {"a": 7.049, "c": 10.538}, "sites": [["Na", "2a", 0, 0, 0], ["Na", "8g", 0.2204, 0.7204, 0.25], ["Al", "2b", 0, 0, 0.5], ["Al", "4c", 0, 0.5, 0], ["F", "4e", 0, 0, 0.3285], ["F", "8h", 0.2522, 0.5713, 0], ["F", "16i", 0.0399, 0.3204, 0.1199]], "relaxed_in": "vdW-DF-cx", "starting_structure": "a measured one from the Crystallography Open Database", "before_relaxation": {"space_group": "P4/mnc", "cell": {"a": 7.014, "c": 10.402}, "sites": [["Na", "2a", 0, 0, 0], ["Na", "8g", 0.2232, 0.7232, 0.25], ["Al", "2b", 0, 0, 0.5], ["Al", "4c", 0, 0.5, 0], ["F", "4e", 0, 0, 0.3289], ["F", "8h", 0.2523, 0.5642, 0], ["F", "16i", 0.0364, 0.3206, 0.1198]]}}, "values": {"volume_Å3_per_atom": 11.9, "density_g_per_cm3": 2.93, "formation_energy_eV_per_atom": -3.317, "band_gap_eV": 6.89, "least_direct_gap_eV": 6.92, "magnetic_order": "none"}, "measured": ["Measured at an unlisted temperature: a = 7.014 Å and c = 10.402 Å (Jacoboni et al., Journal of Solid State Chemistry, 1981; COD 9012139). The relaxed volume is 2.3% larger. In the measured cell, the relaxed fractional coordinates put every atom within 0.05 Å of its measured place."], "notes_on_the_results": {"notes": ["Relaxed Na₅Al₃F₁₄: space group P4/mnc, 44 atoms in the primitive cell, 11.90 Å³ per atom, 2.93 g/cm³", "Neighbours: Na1 has 8 F at 2.60 Å [distorted NaF₈ cube]. Na2 has 8 F (4 at 2.29 to 2.31 and 4 at 2.64 to 2.85 Å) [2 more F at 3.38 Å]. Al1 and Al2 have 6 F at 1.81 to 1.85 Å [AlF₆ octahedron]. F1 has 1 Al at 1.81 Å and 4 Na at 2.64 Å. F2 has 2 Al at 1.82 and 1.85 Å (148° apart) and 2 Na at 2.85 Å. F3 has 1 Al at 1.81 Å and 3 Na (1 at 2.29, 1 at 2.31 and 1 at 2.60 Å). The shortest Na–Al distance is 3.43 Å, Al–Al 3.52 Å and Na–Na 3.55 Å.", "Formation energy: −3.317 eV per atom, from bcc Na (space group Im-3m), fcc Al (space group Fm-3m) and F₂ molecules.", "Magnetism: no moments survive from a start with parallel spins.", "Band gap (vdW-DF-cx): 6.89 eV, indirect, from M to Γ. The least direct gap is 6.92 eV, at Γ."]}, "run_times": {"this_calculation": ["The learned potential PET-MAD, first guess at the structure, which DFT may not use (44 atoms): 10 s on 4 vCPUs (Intel Xeon).", "VASP, vdW-DF-cx single point, 2 runs (44 atoms): 2.2 min (18 k-points, spin-polarised, light settings) and 2.2 min (36 k-points) on 32 vCPUs.", "The learned potential PET-OMat, finite-difference Hessian to precondition DFT's relaxation (44 atoms): 10 s on 4 vCPUs (Intel Xeon).", "VASP, vdW-DF-cx relaxation (44 atoms, 18 k-points, 4 steps): 5.7 min on 32 vCPUs (AMD EPYC).", "VASP, vdW-DF-cx single point with band energies (44 atoms, 36 k-points, bands at 50 k-points): 8.2 min on 32 vCPUs (AMD EPYC).", "Together these used 9.8 vCPU-hours."]}}